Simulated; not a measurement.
{"formula": "IrSb", "space_group": "P6_3/mmc", "property": "vacancy", "of": {"defect": "Sb vacancy", "ends_as": "Ir on Sb's site, 4.8 Å from a vacancy of Ir", "charge": 0}, "method": {"name": "r²SCAN supercell, relaxed in a fixed cell", "program": "dft", "known_error": "In 25 pure metals the vacancy's energy was 0.3 eV from the measured one on average and up to 1.1 eV off; no alloy or metallic compound was checked, and of magnetic compounds only two oxides, whose O vacancies were 0.3 and 0.9 eV too high."}, "notes": ["It is in a supercell of 48 atoms that repeats every 9.8 Å.", "In the compound the chemical potential of Sb is at most its element's, and wherever it is lower, the vacancy costs less by as much.", "The values leave out spin–orbit coupling."], "structure": {"cell": {"a": 4.029, "c": 5.561}, "sites": [["Ir", "2a", 0, 0, 0], ["Sb", "2c", "1/3", "2/3", 0.25]], "relaxed_in": "r²SCAN", "starting_structure": "a calculated one from the Materials Project"}, "values": {"formation_energy_with_its_atom_put_in_its_element_eV": 1.56, "the_same_with_no_atom_moved_eV": 2.97, "element_as": "rhombohedral Sb (space group R-3m)", "change_of_net_moment_muB": 0.0}, "ground_state": {"method": "r²SCAN", "program": "dft", "energy_above_hull_meV_per_atom": 95, "magnetic_order": "none"}, "notes_on_the_results": {"notes": ["Relaxing moves the nearest atoms: 6 Ir by 0.04 Å inwards on average. One Ir atom moves into the empty site and leaves its own, so the defect is an antisite, 4.8 Å from a vacancy of Ir. The distances that shorten by 0.4 Å or more, to under 3.6 Å, are 2 Ir–Ir from 4.90 to 2.66 Å, 1 Ir–Ir from 5.56 to 2.65 Å, 2 Ir–Ir from 6.87 to 2.68 Å, 2 Ir–Sb from 7.33 to 3.54 Å, 1 Ir–Sb from 4.86 to 3.54 Å and 1 Ir–Sb from 8.36 to 3.57 Å.", "A learned potential (PET-OMat) gave DFT its first guess, and found no other low minimum by pushing the atoms around this vacancy. The potential also relaxed nearby atoms of other elements into the empty site. Only its lowest result was a further starting structure for DFT, with one Ir moved in from 4.8 Å away, though the nearest Ir lies at 2.7 Å. That led to the lowest form. A form with the site still empty could persist behind a barrier, which wasn't calculated. Such a search can miss a still lower form. Also relaxed: the same site from its first guess, 0.99 eV higher (its largest move is Sb's 0.13 Å)."]}, "run_times": {"this_property": ["The learned potential PET-OMat, relaxations of a supercell with a vacancy (47 atoms, 1 defect position): 40 s on 16 vCPUs (AMD EPYC).", "r²SCAN relaxation in a fixed cell (47 atoms, 3×3×3 k-mesh, 5 steps): 1.8 min on 4 vCPUs (Intel Xeon 6975P-C).", "r²SCAN single point, 6 runs: from 4 s (4 atoms, 324 k-points) to 2.8 min (47 atoms, 175 k-points) on 4 vCPUs, summing to 9.1 min.", "r²SCAN relaxation in a fixed cell, 2 runs (3×3×3 k-mesh): 1.9 min (47 atoms, 6 steps) and 2.8 min (48 atoms, 4 steps) on 16 vCPUs (Intel Xeon).", "r²SCAN single point, 3 runs (47 atoms): from 2.2 min (3×3×3 k-mesh, spin-polarised) to 11 min (175 k-points) on 16 vCPUs (Intel Xeon), summing to 16 min.", "Together these used 6.5 vCPU-hours.", "Its runs, timed or not, include those on the perfect crystal, but not any shared ones behind its element's energy.", "Besides those, the learned potential PET-OMat, relaxations with an atom of another element moved into the empty site: 5 min on 16 vCPUs (AMD EPYC), for 64 vacancies at once."]}}